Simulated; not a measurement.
{"formula": "Ti5Pt6Zn", "space_group": "Immm", "property": "Bader charges", "method": {"name": "r²SCAN, with Bader's analysis of the density", "program": "our DFT code", "known_error": "In our tests on over 100 crystals, our DFT code's and VASP's mean charges of an element differed by 0.01 e in the median, and by about 0.3 e at most, in perchlorates, where our DFT code's match a calculation with all the electrons."}, "notes": ["Sites are numbered by element in the order of the structure's list, and are given only where an element's atoms differ by 0.05 e or more.", "A Bader charge is not an oxidation state: in a salt it's usually smaller, and in an alloy it also counts how the atoms share the space.", "Our own script averages the atoms' charges, and gives any maximum of the density on a bond between two like atoms of a non-metal or metalloid to those atoms.", "Electrons between the atoms, as in an electride, count as an atom's unless the density has a maximum there.", "The values leave out spin–orbit coupling.", "The remaining notes are on the crystal's structure and ground state.", "r²SCAN can give a metal moments that are too large, or that the real one lacks, and can choose the wrong order."], "caution": "The crystal's structure or ground state is in some doubt; see the notes after the results.", "values": {"mean_charges_e": {"Ti": 1.44, "Pt": -1.26, "Zn": 0.38}, "charges_of_unlike_sites_e": {"Ti1": 1.4, "Ti2": 1.51, "Ti3": 1.39, "Pt1": -1.2, "Pt2": -1.29}, "mean_basin_volumes_Å3": {"Ti": 9.6, "Pt": 20.4, "Zn": 11.5}}, "structure": {"cell": {"a": 3.986, "b": 7.62, "c": 11.992}, "sites": [["Ti", "2a", 0, 0, 0], ["Ti", "4i", 0, 0, 0.3305], ["Ti", "4j", 0.5, 0, 0.1635], ["Pt", "4h", 0, 0.2447, 0.5], ["Pt", "8l", 0, 0.2512, 0.1675], ["Zn", "2d", 0.5, 0, 0.5]], "relaxed_in": "r²SCAN", "starting_structure": "a calculated one from the Alexandria database"}, "ground_state": {"method": "r²SCAN", "program": "our DFT code", "energy_above_hull_meV_per_atom": 37, "magnetic_order": "antiferromagnetic", "kind_of_order_is_decided_in_this_method": false}, "notes_on_the_results": {"notes": ["The remaining notes are on the crystal's structure and ground state.", "The magnetic order is undecided, since the lowest states are too close to rank with confidence."]}, "run_times": {"this_property": ["Our DFT code, r²SCAN single point with Bader charges (24 atoms, 270 k-points, spin-polarised): 94 s on 16 vCPUs (AMD EPYC)."]}}